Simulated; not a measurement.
{"formula": "BaW2TeO9", "space_group": "P2_1", "property": "point defect", "of": {"defect": "N on O's site", "site": ["O", "2a", 0.2074, 0.6779, 0.0564]}, "method": {"name": "DD-RSH-CAM supercell at one k-point, with the atoms held where r²SCAN left them after a search in PBEsol, and corrected for its size", "program": "VASP 6.6.1, with our DFT code for the band gap and the permittivities, and pydefect 0.10.1 for the correction", "known_error": "Four deep acceptors' levels were 0.4 to 1.2 eV deeper than measured."}, "notes": ["Only the nearest neighbours are listed, so longer bonds may be left out.", "The remaining notes are on the crystal's structure and ground state.", "A real form can lie above another if it is made at high pressure or temperature. DFT can also misrank two forms, as r²SCAN puts rutile above anatase, and hcp Co above bcc.", "In a wide-gap oxide of Ti, V, Nb, Ta, Mo or W, the gap in r²SCAN is typically 0 to 15% below the measured edge of absorption, by our tests."], "caution": "Some of these results are doubtful; see the notes after them.", "structure": {"cell": {"a": 5.518, "b": 7.471, "c": 8.914, "beta": 90.38}, "sites": [["Ba", "2a", 0.2339, 0, 0.4372], ["W", "2a", 0.2797, 0.5201, 0.2638], ["W", "2a", 0.2777, 0.6985, 0.8243], ["Te", "2a", 0.1231, 0.2588, 0.9134], ["O", "2a", 0.0117, 0.144, 0.7037], ["O", "2a", 0.0399, 0.4813, 0.8289], ["O", "2a", 0.0494, 0.3413, 0.1254], ["O", "2a", 0.2074, 0.6779, 0.0564], ["O", "2a", 0.2123, 0.7195, 0.6314], ["O", "2a", 0.2692, 0.3719, 0.416], ["O", "2a", 0.4668, 0.9047, 0.8562], ["O", "2a", 0.4826, 0.0463, 0.1712], ["O", "2a", 0.478, 0.6844, 0.3334]], "relaxed_in": "r²SCAN", "starting_structure": "a measured one from the Crystallography Open Database"}, "values": {"host_band_gap_eV": 5.77, "stable_charges": null, "transition_levels": [{"charges": "+3/-1", "above_valence_band_eV": null, "below_conduction_band_eV": null}]}, "ground_state": {"method": "r²SCAN", "program": "our DFT code", "energy_above_hull_meV_per_atom": 8, "magnetic_order": "none"}, "notes_on_the_results": {"notes": ["Charges from +3 to −1 were calculated, in a supercell of 104 atoms whose images lie 11.6 Å apart. There, at one mean-value k-point, away from Γ, VASP relaxed 17 defect structures with PBEsol, and then, with r²SCAN, the best at each charge that the defect held. A relaxation stops, often at its first step in the second functional, once it is predicted to gain under 4 meV more in the first or 8 meV in the second, and that gain is counted. One that runs out of steps may have up to 50 meV left. The size correction (after Kumagai and Oba) uses a static permittivity of 13 to 23 by axis. Of three sites it is on the one that is lowest at a charge of −1, by 0.32 and 0.51 eV in PBEsol. Its other charges were started only there, and on another site its levels may differ. Of the nine sites that O has, only three were calculated.", "VASP then ran DD-RSH-CAM on five of the defect's structures and on the perfect cell, with the atoms held. Those are the states that were stable in r²SCAN or might become so, and the hybrid hasn't tested any other charge. The valence-band top is the perfect cell's highest level, moved by r²SCAN's step from its k-point to the true top, and the gap of 5.8 eV is DD-RSH-CAM's by our DFT code. These values leave out spin–orbit coupling, which narrows the ground state's gap by 0.08 eV. DD-RSH-CAM's share of exact exchange falls from 100% at short range to 24% at long range, which is the inverse of the crystal's electronic permittivity, and is half way between at 0.3 Å. Where a band edge is made of d levels whose shell isn't full, DD-RSH-CAM's gap can be far too wide: by 1 to 3 eV in the monoxides from MnO to NiO (Liu et al., 2020, J. Phys.: Condens. Matter 32, 015502). In our tests it is 0.7 eV too wide in TiO₂, whose shell is empty, and in LiCoO₂, whose cobalt has no moment, it is 6.5 eV where HSE06 gives 4.2.", "The study in r²SCAN has these doubts. The closed shell at a charge of +1 came out unstable beside a stable open one, from whose structure it wasn't started. So a lower form or spin of it may have been missed, and its energy and levels aren't settled. The hybrid ran only on its structures, so a level beside a charge of +1 isn't settled here either.", "As the Fermi level rises through the gap, the defect's charge seems to go from +3 to −1. (+3/−1) isn't settled, and came out 2.66 eV above the valence-band top and 3.11 eV below the conduction-band bottom. It takes more than one electron at once (negative U), and there the charge +2 lies 1.08 eV higher, +1 lies 0.49 eV higher and 0 lies 0.12 eV higher.", "Counting from the valence-band top, the study from r²SCAN's energies, in HSE06's gap of 4.6 eV, has (+3/0) at 1.76 eV; (0/−1) at 1.77 eV. That puts (+3/0) 2.85 eV and (0/−1) 2.84 eV below HSE06's conduction-band bottom. Not all of that study's levels are settled.", "At a charge of −1, it has 1 Te at 1.95 Å and 2 W at 2.00 to 2.15 Å, where O had 1 Te at 1.94 Å and 2 W at 2.11 to 2.23 Å. At a charge of +3, it has 2 O at 1.40 to 1.46 Å and 1 W at 2.02 Å, where O had 1 Te at 1.94 Å and 2 W at 2.11 to 2.23 Å (of which 1 W is now 2.45 Å away and 1 Te is now 3.65 Å away), and lies 1.2 Å off the site, and one Te atom has moved 1.0 Å away from the defect's site.", "At a charge of +3, DD-RSH-CAM leaves a force of 1.5 eV/Å, net of any in the perfect cell, on an atom, so that state might gain up to some tenths of an eV by relaxing.", "The remaining notes are on the crystal's structure and ground state.", "The crystal lies 8 meV per atom above another structure of this formula, in space group Pnma."]}, "run_times": {"this_property": ["Our DFT code, r²SCAN DFPT permittivity and Born charges with their ground state (26 atoms, 24 k-points, further k-points of its own for the field's response): 21 s on 16 vCPUs (AMD EPYC).", "Our DFT code, RPA@r²SCAN dielectric matrix at one q-point with its ground state (26 atoms, 2 k-points, 1,533 empty bands, 150 eV screening cutoff): 52 s on 16 vCPUs (AMD EPYC).", "Our DFT code, DD-RSH-CAM single point (26 atoms, 16 k-points): 2.1 min on 16 vCPUs (AMD EPYC).", "Our DFT code, DD-RSH-CAM's screened stand-in single point with band energies (26 atoms, 16 k-points, bands at 5 k-points): 3.6 min on 16 vCPUs (AMD EPYC).", "Our DFT code, HSE06 single point with band energies (26 atoms, 16 k-points, bands at 5 k-points): 3.2 min on 16 vCPUs (AMD EPYC).", "Our DFT code, r²SCAN single point with band energies (26 atoms, 48 k-points, bands at 4 k-points): 15 s on 16 vCPUs (AMD EPYC).", "Our DFT code, r²SCAN DFPT Γ-point phonons, permittivity and Born charges with their ground state (26 atoms, 24 k-points, further k-points of its own for the field's response): 88 s on 16 vCPUs (AMD EPYC).", "pydefect, finite-size charge corrections, 22 runs: 2 to 3 s each on 4 vCPUs (AMD EPYC), summing to 55 s.", "Its runs, timed or not, include those on the perfect crystal, and the semilocal search for the defect's structures."]}}